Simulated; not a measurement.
{"material": "I4/mmm Pa(110) on Cmcm ZrSi(010)", "family": "joints between two conductors", "design": {"substrate": "ZrSi", "film": "Pa", "fit": 1}, "method": "One abrupt interface between two stoichiometric slabs in vacuum, at 0 K, with the film strained to the substrate. Indices are on the axes of each space group's standard setting. Each crystal was relaxed beforehand in r²SCAN+rVV10 in VASP. The learned potential PET-MAD ranked its faces and endings, and with D3 chose the arrangement, and but for magnetic metals and some other magnets set the film's thinning and inner displacements and each slab's far face, which DFT holds as they are. r²SCAN+rVV10 in our DFT code (PAW, 480 eV, dipole correction) relaxed up to 6 Å on each side of the interface, and the same atoms of each slab alone, for up to three pairs of endings. The values are those of the pair with the highest work of separation less the cost of its two cuts, which is the potential's less what the bare slabs gain in DFT.", "check_against_measurements": {"summary": "The works were compared with published values for 30 pairs. The 6 pairs of solid elements, whose values rest on estimated surface energies, were 0.27 J/m² off (root mean square), but the 24 of a metal on a carbide, nitride or boride, mostly measured as liquid drops and then raised by 28% (the median by which the solid metals' calculated surface energies exceed their liquids' measured surface tensions), were 1.3 J/m² too high on average, and their differences hardly beat predicting none (1.15 against 1.26 J/m²). The work functions of 41 faces, nearly all of elements, were 0.31 eV off, and 0.11 eV too low on average. Works between other compounds, and the distance, are unchecked. About a fifth of the library was added after this comparison: most of its magnets, ordered alloys and semimetals, every crystal of over 24 atoms, and those with Pr, Nd or a noble gas.", "properties": {"work of separation": {"bar": "missed, with an error in a change of 1.18 J/m², against a bar of 0.45 and 1.44 for predicting no change", "least_change_taken_as_resolved": "1.45 J/m²"}, "contact potential": {"bar": "missed, with an error in a change of 0.41 eV, against a bar of 0.30 and 0.82 for predicting no change", "least_change_taken_as_resolved": "0.45 eV"}}}, "warnings": ["Nothing tests how far the two crystals would react in time, or whether this interface could be grown. Other faces, endings or oxygen contents can give very different values."], "substrate": {"formula": "ZrSi", "space_group": "Cmcm", "lattice_lengths_A": [3.763, 9.933, 3.751], "face": "(010)", "cells_in_the_ending": 1, "outer_planes_before_relaxing": "Si, Zr at 0.7 Å, Zr at 2.7 Å", "on_the_relaxed_bare_face": "each element's outermost atom lies at a depth of 0.0 Å for Si and 0.6 Å for Zr", "bare_work_function_eV": 4.57}, "film": {"formula": "Pa", "space_group": "I4/mmm", "lattice_lengths_A": [3.911, 3.911, 3.18], "face": "(110)", "cells_in_the_ending": 1, "outer_planes_before_relaxing": "Pa, Pa at 2.8 Å", "note": "The lattice lengths are the unstrained crystal's, and the bare levels the strained film's.", "bare_work_function_eV": 3.76}, "fit": "5 cells of Pa(110) on 3 of ZrSi(010), with [1-1-3] along [101], in 42.3 Å² and 61 atoms; the film is strained by −0.1% and −3.6% in the plane and +2.6% along its normal", "values": {"work_of_separation_J_per_m2": 3.31, "shortest_distance_across_A": 2.83, "contact_potential_eV": -0.81}, "standard_errors": {}, "definitions": {"work_of_separation_J_per_m2": "The energy to part the interface into two relaxed slabs, with the film still strained.", "shortest_distance_across_A": "The shortest distance between an atom of the substrate and one of the film.", "contact_potential_eV": "The film's work function less the substrate's, on the bare faces that join."}, "search": ["the learned potential PET-MAD, with D3's dispersion, relaxed 32 placings, and has a work of separation of 3.41 J/m² for this one", "ZrSi ends, before relaxing and in one cell of its face, in Si, Zr at 0.7 Å, Zr at 2.7 Å"], "other_endings": [], "bonding": "shortest distance across 2.83 Å (Pa–Si, the film's atom first); contacts within 1.17 times their covalent radii and 0.7 Å of both atoms' shortest: Pa–Si 18.9 per nm² at 2.83–3.28 Å, Pa–Zr 14.2 per nm² at 3.34–3.60 Å", "structure": {"cell_A": [[3.751, 3.763, 0.0], [-7.501, 3.763, 0.0], [0.0, 0.0, 40.32]], "symbols": "Si Zr Zr Si Si Zr Zr Si Si Zr Zr Si Si Zr Zr Si Si Zr Zr Si Si Zr Zr Si Si Zr Zr Si Si Zr Zr Si Si Zr Zr Si Pa Pa Pa Pa Pa Pa Pa Pa Pa Pa Pa Pa Pa Pa Pa Pa Pa Pa Pa Pa Pa Pa Pa Pa Pa", "substrate_atoms": 36, "positions_from_the_learned_potential_A": [[-2.81, 3.76, 6.66], [-0.94, 5.64, 7.17], [-2.81, 3.76, 9.35], [-0.94, 5.65, 9.95], [-2.81, 5.64, 11.52], [-0.94, 3.76, 12.19], [-2.81, 5.64, 14.27], [-0.94, 3.76, 14.94], [-2.82, 3.76, 16.48], [-0.94, 5.64, 17.14], [-2.8, 3.74, 19.22], [-0.98, 5.61, 19.94], [-6.57, 3.76, 6.66], [-4.69, 5.64, 7.17], [-6.56, 3.76, 9.35], [-4.69, 5.65, 9.95], [0.94, 1.88, 11.52], [-4.69, 3.76, 12.19], [0.94, 1.88, 14.27], [-4.69, 3.76, 14.94], [-6.56, 3.76, 16.48], [-4.68, 5.64, 17.16], [-6.55, 3.77, 19.22], [-4.69, 5.65, 20.02], [0.94, 3.76, 6.66], [-0.94, 1.88, 7.17], [0.94, 3.76, 9.35], [-0.94, 1.88, 9.95], [-2.81, 1.88, 11.52], [2.81, 3.76, 12.19], [-2.81, 1.88, 14.27], [2.81, 3.76, 14.94], [0.94, 3.76, 16.46], [-0.93, 1.88, 17.12], [0.94, 3.78, 19.18], [-0.88, 1.92, 19.89], [2.37, 4.21, 33.66], [0.64, 3.73, 30.89], [2.31, 4.16, 28.09], [0.31, 3.59, 25.34], [-3.0, 6.04, 22.33], [-3.63, 2.71, 33.66], [-1.62, 5.98, 30.89], [-3.69, 2.65, 28.09], [-1.93, 5.83, 25.3], [2.0, 4.36, 22.21], [-5.88, 4.96, 33.66], [-0.12, 0.72, 30.89], [-5.94, 4.91, 28.09], [-0.46, 0.55, 25.34], [-4.08, 3.35, 22.27], [-0.63, 3.46, 33.66], [-2.37, 2.97, 30.89], [-0.69, 3.41, 28.09], [-2.68, 2.76, 25.33], [0.99, 1.62, 22.28], [-2.88, 5.72, 33.66], [-4.62, 5.23, 30.89], [-2.94, 5.66, 28.09], [-4.95, 5.09, 25.37], [-1.01, 3.77, 22.25]], "relaxed_positions_A": [[-2.81, 3.76, 6.66], [-0.94, 5.64, 7.17], [-2.81, 3.76, 9.35], [-0.94, 5.65, 9.95], [-2.81, 5.64, 11.52], [-0.94, 3.76, 12.19], [-2.81, 5.64, 14.27], [-0.94, 3.76, 14.94], [-2.82, 3.76, 16.5], [-0.94, 5.64, 17.14], [-2.81, 3.72, 19.25], [-1.01, 5.61, 19.89], [-6.57, 3.76, 6.66], [-4.69, 5.64, 7.17], [-6.56, 3.76, 9.35], [-4.69, 5.65, 9.95], [0.94, 1.88, 11.52], [-4.69, 3.76, 12.19], [0.94, 1.88, 14.27], [-4.69, 3.76, 14.94], [-6.56, 3.76, 16.49], [-4.69, 5.64, 17.14], [-6.57, 3.76, 19.23], [-4.7, 5.63, 19.92], [0.94, 3.76, 6.66], [-0.94, 1.88, 7.17], [0.94, 3.76, 9.35], [-0.94, 1.88, 9.95], [-2.81, 1.88, 11.52], [2.81, 3.76, 12.19], [-2.81, 1.88, 14.27], [2.81, 3.76, 14.94], [0.94, 3.77, 16.49], [-0.93, 1.88, 17.14], [0.94, 3.8, 19.25], [-0.87, 1.92, 19.9], [2.03, 4.63, 33.43], [0.29, 4.14, 30.65], [1.97, 4.57, 27.85], [0.47, 4.18, 25.07], [-3.18, 6.07, 22.31], [-3.97, 3.12, 33.43], [-1.96, 6.4, 30.65], [-4.03, 3.07, 27.85], [-1.77, 6.43, 25.07], [2.0, 4.54, 22.33], [-6.22, 5.38, 33.43], [-0.46, 1.13, 30.65], [-6.28, 5.33, 27.85], [-0.28, 1.16, 25.08], [-4.03, 3.12, 22.33], [-0.97, 3.87, 33.43], [-2.71, 3.39, 30.65], [-1.03, 3.82, 27.85], [-2.52, 3.41, 25.07], [1.19, 1.57, 22.29], [-3.22, 6.13, 33.43], [-4.96, 5.65, 30.65], [-3.28, 6.08, 27.85], [-4.77, 5.67, 25.1], [-1.0, 3.8, 22.28]], "largest_force_eV_per_A": 0.074}, "run_times": ["structure search with the learned potential PET-MAD and D3 (61 atoms): 153 s on 16 vCPUs (AMD EPYC).", "r²SCAN+rVV10 relaxation of a slab in our DFT code, 4 runs (25 to 61 atoms): 454 to 2,380 s each on 16 vCPUs (AMD EPYC, Intel Xeon).", "r²SCAN+rVV10 single point of a slab in our DFT code, 2 runs (25 to 61 atoms): 91 to 316 s each on 16 vCPUs (AMD EPYC).", "r²SCAN+rVV10 relaxation of a slab in our DFT code (36 atoms): 39 s on 16 vCPUs (AMD EPYC).", "r²SCAN+rVV10 single point of a slab in our DFT code (36 atoms): 18 s on 16 vCPUs (AMD EPYC)."]}